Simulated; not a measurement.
{"formula": "CsEuI3", "space_group": "P4/mbm", "property": "altermagnetism and spin splitting", "method": {"name": "r²SCAN+rVV10", "program": "dft", "known_error": "Its classing of a given order agreed with a second analysis for all 137 antiferromagnets in our tests, so it is as sure as the calculated order and structure."}, "notes": ["These values belong to the calculated collinear order, which may well not be the real one, and another order would have others.", "The values leave out spin–orbit coupling.", "The remaining notes are on the crystal's structure and ground state.", "r²SCAN can make the volume of a compound of divalent Eu 5% too small.", "r²SCAN puts europium's filled 4f states too high, so the real gap may be much wider than r²SCAN's.", "With spin–orbit coupling a gap in r²SCAN+rVV10 is usually too narrow, so it needn't be nearer the real one than the gap without.", "r²SCAN+rVV10 can choose the wrong magnetic order, or give one to a crystal that really has none."], "caution": "The crystal's structure or ground state is in some doubt; see the notes after the results.", "structure": {"cell": {"a": 8.648, "c": 6.436}, "sites": [["Cs", "2c", 0, 0.5, 0.5], ["Eu", "2a", 0, 0, 0], ["I", "2b", 0, 0, 0.5], ["I", "4g", 0.1791, 0.6791, 0]], "relaxed_in": "r²SCAN+rVV10", "starting_structure": "a calculated one, made by putting other elements into a structure from the Materials Project or the Crystallography Open Database and relaxing it with the learned potential PET-OMat"}, "values": {"is_altermagnet": false, "largest_spin_moment_within_a_sphere_μB": 6.93, "best_other_order_less_best_altermagnet_meV_per_magnetic_atom": -0.9}, "ground_state": {"method": "r²SCAN+rVV10", "program": "dft", "energy_above_hull_meV_per_atom": 23, "magnetic_order": "antiferromagnetic", "kind_of_order_is_decided_in_this_method": false}, "notes_on_the_results": {"notes": ["In the calculated order, spins are parallel out to 6.12 Å, and opposed in all of the Eu–Eu pairs at 6.44 Å and in none at 8.65 Å. The real crystal's pattern can be another.", "It isn't an altermagnet, since a translation takes one spin's atoms to the other's, which makes the two spins' bands the same at every k-point. Of the orders that were searched, the best altermagnet lies 0.9 meV per Eu higher. That compares the best order of each sort on the structure and k-points of the search's rougher runs, and so leaves out what each gains by relaxing.", "The remaining notes are on the crystal's structure and ground state.", "The crystal lies 23 meV per atom above another structure of this formula, one built by analogy with a form of CsSrI₃, in space group Cmcm.", "The magnetic order is undecided, since the lowest states are too close to rank with confidence.", "The gap depends on the order: in r²SCAN+rVV10 and on the same k-points, another state, with a net moment of 7.0 μB per formula unit, has a gap that is 0.20 eV narrower.", "The ground state's band edges weren't searched for again with spin–orbit coupling, so its gap with that may be too wide."]}}